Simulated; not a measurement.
{"formula": "Ba2TiS4", "space_group": "P2_1/m", "property": "point defect", "of": {"defect": "interstitial H"}, "method": {"name": "r²SCAN+rVV10 supercell at one k-point, searched from several starting structures in PBEsol, corrected for its size, and set against HSE06's band edges", "program": "VASP 6.6.1, with our DFT code for the band edges and the permittivity, and pydefect 0.10.1 for the correction", "known_error": "Hydrogen's levels were 0.07 eV from measured ones on average in eight semiconductors, though in wide gaps it came out deep where a shallow state is also seen; formation energies were 0.5 eV off for Schottky and Frenkel pairs, nearly all in halides, and a like calculation of neutral oxygen vacancies was 0.8 eV off."}, "notes": ["Charges from +1 to −1 were calculated, in a supercell of 56 atoms whose images lie 11.5 Å apart. There, at one mean-value k-point, away from Γ, VASP relaxed eleven defect structures with PBEsol, and then, with r²SCAN+rVV10, the best at each charge that the defect held. A relaxation stops, often at its first step in the second functional, once it is predicted to gain under 4 meV more in the first or 8 meV in the second, and that gain is counted. One that runs out of steps may have up to 50 meV left. The size correction (after Kumagai and Oba) uses a static permittivity of 9.8 to 15.8 by axis.", "Only its likeliest places were calculated, so a lower one may have been missed. Only the nearest neighbours are listed, so longer bonds may be left out. HSE06 often makes so wide a gap too narrow, by a few tenths of an eV or, in the widest, by over 2 eV, so levels may lie further from one edge or both than is given, and one just inside the true gap may be missed. The edges' error also passes into the formation energies of charged states, and of those with a shallow or localised carrier.", "The remaining notes are on the crystal's structure and ground state.", "The gap in r²SCAN+rVV10 is typically 20 to 30% too narrow, by our tests."], "caution": "Some of these results are doubtful; see the notes after them.", "structure": {"cell": {"a": 6.809, "b": 6.763, "c": 8.972, "beta": 109.54}, "sites": [["Ba", "2e", 0.2054, 0.25, 0.0388], ["Ba", "2e", 0.299, 0.25, 0.5794], ["Ti", "2e", 0.791, 0.25, 0.2116], ["S", "2e", 0.5777, 0.25, 0.3582], ["S", "2e", 0.63, 0.25, 0.9462], ["S", "4f", -0.0097, 0.0059, 0.7241]], "relaxed_in": "r²SCAN+rVV10", "starting_structure": "a calculated one from the Alexandria database"}, "values": {"host_band_gap_eV": 3.3, "stable_charges": [1, -1], "transition_levels": [{"charges": "+1/-1", "above_valence_band_eV": 2.08, "below_conduction_band_eV": 1.22}], "formation_energy_with_fermi_level_at_valence_band_top_eV": {"+1": -0.22, "0": 2.25, "-1": 3.93}, "formation_energy_with_fermi_level_in_mid_gap_eV": 1.43, "growth_for_these_energies": {"favours_the_defect": "most", "chemical_potentials_from_elements_at_0_K_eV": {"H": -0.71}, "in_equilibrium_with": ["H₂ gas at 1000 K and 1 bar"]}, "capture_of_a_carrier": {"charge_before": -1, "captures": "hole", "zero_phonon_line_eV": 1.69, "relaxation_energy_eV": 0.74, "mean_phonon_energy_meV": null, "huang_rhys_factor": null, "classical_barrier_to_nonradiative_capture_eV": null, "emission_peak_if_radiative_eV": 0.94, "emission_width_at_300_K_eV": 0.48}}, "ground_state": {"method": "r²SCAN+rVV10", "program": "our DFT code", "energy_above_hull_meV_per_atom": 0, "magnetic_order": "none"}, "notes_on_the_results": {"notes": ["Aligned by the mean electrostatic potential, HSE06's valence-band top lies 0.35 eV below r²SCAN+rVV10's, and its conduction-band bottom 0.33 eV above r²SCAN+rVV10's, whose gap is 2.62 eV with the supercell's settings. Unless it is said below, a deep level stays put while those edges move, so its depth changes by that edge's shift.", "The level (+1/−1) takes more than one electron at once (negative U), and there the charge 0 lies 0.39 eV higher.", "At a charge of +1, it has 1 S at 1.41 Å. At a charge of −1, it has 1 Ti at 1.81 Å and 2 Ba at 2.60 to 2.67 Å.", "At a charge of −1 the defect can capture a hole from the valence-band top, which frees 1.69 eV. The atoms then rearrange, by 9.8 amu^½ Å in mass-weighted distance, and give 0.74 eV to phonons, so the emission peaks at 0.94 eV. Of that relaxation, 0.20 eV is the correction for the cell's size, mostly for the ions' polarisation beyond it. The motion and its forces are only those within the cell. An atom moves by 1.5 Å or more, so that distance is too long if a like site lies nearer. By the forces that set off that motion, the phonons' mean energy is 22 meV, and so the Huang–Rhys factor is 34. That makes the band 0.30 eV wide at half its height in the cold, and 0.48 eV at 300 K. The two states' parabolas cross 0.30 eV up, which is the classical barrier to capture without light. Any error in HSE06's gap passes into these energies. This capture is at the level (0/−1), 1.69 eV above the valence-band top and 1.62 eV below the conduction-band bottom. That isn't among the levels above, since the state at a charge of 0 misses being stable by 0.39 eV where it comes nearest. In that state, with one unpaired electron and 79% of the atoms' spin on one Ti, it has 1 S at 1.39 Å. One pair of parabolas doesn't describe so long a move, so the phonons' energy, the Huang–Rhys factor and the barrier can't be trusted. The hole is taken from its band's edge, though by this method it first traps itself in this crystal, by perhaps 0.19 eV, which would lower the zero-phonon line by as much. In our tests in GaN, this method's emission peaks were 0.15 to 0.9 eV too low.", "H₂ is taken as no richer than at 1000 K and 1 bar, and all else is at 0 K. Steam and hydrogen's other gaseous compounds are counted only as solids at 0 K, so in a crystal that hydrogen reduces easily the true formation energy is higher. With the Fermi level less than 0.22 eV above the valence-band top its energy is below zero, so it would form until it had pushed the Fermi level back.", "Another form of this crystal is 3 meV per atom lower, so this one may be unstable to a distortion that this supercell can't hold."]}, "run_times": {"this_property": ["Our DFT code, r²SCAN single point, 2 runs (14 atoms): 12 s (24 k-points) and 25 s (96 k-points) on 4 vCPUs (AMD EPYC).", "Our DFT code, r²SCAN single point with band energies, 3 runs (14 atoms, 24 k-points): from 9 s (bands at 50 k-points) to 17 s (bands at 86 k-points) on 16 vCPUs (AMD EPYC), summing to 36 s.", "Our DFT code, r²SCAN single point with band energies (14 atoms, 24 k-points, bands at 10 k-points): 15 s on 4 vCPUs (AMD EPYC).", "Our DFT code, HSE06 single point with band energies (14 atoms, 24 k-points, bands at 3 k-points): 2.7 min on 16 vCPUs (AMD EPYC).", "Our DFT code, r²SCAN single point with band energies (14 atoms, 72 k-points, bands at 4 k-points): 21 s on 4 vCPUs (Intel Xeon).", "Our DFT code, r²SCAN DFPT Γ-point phonons, permittivity and Born charges with their ground state (14 atoms, 40 k-points, further k-points of its own for the field's response): 42 s on 16 vCPUs (AMD EPYC).", "pydefect, finite-size charge corrections, 12 runs: 2 to 3 s each on 4 vCPUs (Intel Xeon), summing to 29 s.", "Its runs, timed or not, include those on the perfect crystal, and any on an element, but not those behind its hull of competing phases."]}}